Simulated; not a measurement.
{"formula": "BaTi2O5", "space_group": "C2/m", "property": "surface energy and band edges", "of": {"face": "(1 0 0)", "terminations": ["O, with Ba at 0.39 Å beneath it as cut", "O, with TiO at 0.36 Å beneath it as cut"]}, "method": {"name": "r²SCAN on a slab, with HSE06 for the band edges that are marked so", "program": "dft", "known_error": "In our tests on ten faces, ionisation energies were on average 0.4 eV off in HSE06 and 0.8 in r²SCAN, and up to 1.1 and 1.7 too low (MgO), and seven faces' affinities 0.3 and 0.4 eV off on average, and up to 0.9 and 1.2; the surface energy is untested."}, "notes": ["The band edges are the crystal's own, and leave out the face's states in the gap, which either side may hold.", "The cut breaks 24.3 Ba–O (2.86 to 3.25 Å) and 8.1 Ti–O (1.88 to 2.13 Å) bonds per nm², for the two new faces together.", "The slab's two sides differ, so its energy and stress are their means, and any pair of numbers is in the order of the terminations.", "The slab is bare and stoichiometric. A learned potential (PET-OMat) chose its cut and starting positions, from which r²SCAN relaxed it, with its middle held. A reconstruction may have been missed.", "The remaining notes are on the crystal's structure and ground state.", "A measured crystal that otherwise matches it is reported with a distortion to a lower symmetry, which the calculated one lacks.", "A real form can lie above another if it is made at high pressure or temperature. DFT can also misrank two forms, as r²SCAN puts rutile above anatase, and hcp Co above bcc.", "The gap in r²SCAN is typically 20 to 30% too narrow, by our tests."], "caution": "Some of these results are doubtful; see the notes after them.", "structure": {"cell": {"a": 16.938, "b": 3.885, "c": 9.525, "beta": 103.04}, "sites": [["Ba", "2a", 0, 0, 0], ["Ba", "4i", 0.1311, 0, 0.4843], ["Ti", "4i", 0.2945, 0, 0.1267], ["Ti", "4i", 0.3331, 0, 0.8031], ["Ti", "4i", 0.4617, 0, 0.2907], ["O", "2d", 0, 0.5, 0.5], ["O", "4i", 0.0344, 0, 0.7085], ["O", "4i", 0.1756, 0, 0.1619], ["O", "4i", 0.2353, 0, 0.8996], ["O", "4i", 0.2887, 0, 0.6221], ["O", "4i", 0.3479, 0, 0.3133], ["O", "4i", 0.3923, 0, 0.0747], ["O", "4i", 0.4417, 0, 0.7882]], "relaxed_in": "r²SCAN", "starting_structure": "a calculated one from the Materials Project", "slab": {"atoms": 72, "thickness_A": 24.8, "surface_cell": {"a": 3.88, "b": 9.52, "gamma": 90.0}}}, "values": {"mean_surface_energy_J_per_m2": 0.94, "ionisation_energy_eV": [6.12, 6.1], "electron_affinity_eV": [3.83, 3.81], "ionisation_energy_hse06_eV": [6.84, 6.77], "electron_affinity_hse06_eV": [3.47, 3.4], "filled_surface_states_above_valence_top_eV": 0.26, "mean_tensile_surface_stress_averaged_over_directions_N_per_m": 2.0, "outer_atoms_move_out_from_slab_middle_A": [{"O": -0.1}, {"O": -0.15}]}, "ground_state": {"method": "r²SCAN", "program": "dft", "energy_above_hull_meV_per_atom": 8, "magnetic_order": "none"}, "notes_on_the_results": {"notes": ["Relaxing forms new Ti–O bonds of 1.80 Å in place of severed ones.", "It moves O atoms by up to 1.8 Å, so the values are of a face that has rearranged, and may no longer end as it was cut.", "The remaining notes are on the crystal's structure and ground state.", "Another structure of this formula, one from the Materials Project in space group Pnma, lies 6 meV per atom below the crystal."]}, "run_times": {"this_property": ["The learned potential PET-OMat, first guess at the structure, which DFT may not use (24 atoms): 10 s on 4 vCPUs (Intel Xeon).", "The learned potential PET-OMat, screening and relaxations of candidate slabs, 4 runs: from 12 s (at most 128 atoms) to 8.1 min (at most 128 atoms, 15 faces) on 16 vCPUs (AMD EPYC), summing to 12 min.", "r²SCAN relaxation in a fixed cell, 6 runs (cell with vacuum): from 42 s (48 atoms, 10 k-points, 9 steps) to 5.3 min (144 atoms, 2 k-points, 10 steps) on 16 vCPUs (AMD EPYC), summing to 13 min.", "r²SCAN single point, 14 runs: from 12 s (48 atoms, 3×3×3 k-mesh) to 3.6 min (72 atoms, 18 k-points, cell with vacuum) on 16 vCPUs (AMD EPYC), summing to 17 min.", "r²SCAN single point (24 atoms, 54 k-points): 19 s on 4 vCPUs (AMD EPYC).", "r²SCAN single point with band energies, 3 runs (cell with vacuum): from 96 s (72 atoms, 18 k-points, bands at 21 k-points) to 5.6 min (216 atoms, 6 k-points, bands at 14 k-points) on 16 vCPUs (AMD EPYC), summing to 9.8 min.", "r²SCAN single point with band energies, 2 runs (24 atoms, 36 k-points, bands at 1 k-point): 11 to 12 s each on 4 vCPUs (AMD EPYC).", "HSE06 single point with band energies (24 atoms, 36 k-points, bands at 2 k-points): 36 s on 16 vCPUs (AMD EPYC).", "HSE06 single point, 2 runs (cell with vacuum): 2.1 h (96 atoms, 4 k-points) and 2.9 h (144 atoms, 2 k-points) on 32 vCPUs.", "HSE06 single point (48 atoms, 8 k-points, cell with vacuum): 24 min on 16 vCPUs (AMD EPYC).", "Together these used 183 vCPU-hours.", "These runs were for 3 cuts of its faces together."]}}